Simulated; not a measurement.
{"material": "VP on AlGaN₂(000-1)", "family": "contacts to nitride semiconductors", "design": {"semiconductor": "AlGaN2", "face": "(000-1)", "contact": "VP"}, "name": "VP on AlGaN₂(000-1)", "semiconductor": "AlGaN2", "semiconductor_face": "(000-1)", "contact": "VP", "contact_structure": "relaxed from COD 1539250", "contact_space_group": "P6_3/mmc", "spin": "none, so any magnetic order is left out", "terminating_element": null, "segregated_element": null, "method": "Periodic cells of alternating semiconductor and contact, each with two interfaces and its own orientation of the contact, which takes the strain. The learned potential PET-MAD chose each cell's endings and arrangement. Our DFT code then relaxed all but the semiconductor's middle in r²SCAN (PAW, 480 eV). A barrier joins r²SCAN's Fermi level to the bulk's HSE06 band edges through the electrostatic potential in that middle, with spin–orbit coupling in the valence edge. It is the named face's, and the interface energy is the mean of that face's and the opposite one's. The interface energy is against the bulk semiconductor and the strained contact, whose strain energy is the learned potential's, at the chemical potentials given, which are in the middle of any range that is left free, and against the pure element for any added atoms. That with no reservoir has each cell at the potentials that favour it least, of those that the two crystals allow with the difference between the two mixed elements held as given. A relaxation has settled once its forces are under 0.12 eV/Å and the next step promises under 0.03 eV, or once they are under 0.35 eV/Å and two steps have gained under 0.03 eV.", "check_against_measurements": {"summary": "This method failed its comparison with measurements on such contacts. Against published electron barriers of 13 contacts on GaN and AlN, it was 1.16 eV off (root mean square), though studies of n-type and p-type layers differ by more than that among themselves. Within one study, the difference between two contacts was 1.00 eV off, which is worse than the 0.42 eV of predicting none. AlGaN₂, BN, most compounds and interface energies are unchecked. That comparison came before the search was made to favour stoichiometric faces, and a rerun of most of its cases was still worse than predicting none. The calculated gaps of GaN and AlN are 3.15 and 5.61 eV, against a measured 3.43 (Liu et al., MRS Proceedings) and 6.02 (Physical Review B 82, 075208, 2010). So these values are this method's, and aren't known to be a real contact's.", "properties": {}}, "notes": ["with one cell, the barrier is that of the arrangement found, and another search could give a different one", "across this face the ordered alloy is a stack of pure planes, and each face is tried with only three of its four endings, so which parent compound's layer the contact meets, and a surplus of up to a plane, needn't be a preference", "on this polar face the barrier is rough, as the potential's slope in the semiconductor's middle is followed in a straight line to the face", "every interface is clean and at 0 K; the search lets the outer 3 to 4 Å of each crystal mix, which for a reactive metal can take up most or all of the contact, as that may be only 11 Å thick", "the search is short and can miss the lowest arrangement, and the barriers have no image lowering or band bending", "the k-mesh is shifted to leave out the zone's centre, so states at a band's very edge aren't sampled; a negative barrier means that the Fermi level lies in the band, and its size is rough", "VASP supplied the band edges' small steps from the k-mesh to the true extrema, and the spin–orbit shift", "the two mixed elements' chemical potentials differ as the energies of formation of AlN and GaN do, or as nearly as the contact allows", "in choosing the cells, any more or less N than a stoichiometric face has was priced at whichever end of the semiconductor's range of chemical potentials favours it least", "AlGaN₂ is an ordered crystal, which stands for the alloy with equal parts", "the search could add or remove outer atoms, so the element that meets the contact needn't be the one that usually ends this face"], "caution": "Some of these results are doubtful; see the notes after them.", "electron_barrier_eV": 1.69, "hole_barrier_eV": 2.5, "hse06_band_gap_eV": 4.18, "interface_energy_J_per_m2": 1.5, "interface_energy_with_no_reservoir_J_per_m2": 3.21, "values_are": "means over the cells", "cells_without_a_result": 0, "barrier_standard_error_eV": 0.27, "barrier_standard_error_is": "from the 0.27 eV by which such a contact's cells usually scatter", "chemical_potentials_against_the_elements_eV": {"Al": -2.6, "Ga": -0.65, "N": -0.65, "V": -0.89, "P": -0.89}, "cells": [{"contact_face": "(0001)", "contact_strains_percent": [-0.1, -0.1], "area_angstrom2": 25.7, "formula": "Al12Ga12N27P15V19", "electron_barrier_eV": 1.69, "hole_barrier_eV": 2.5, "interface_energy_J_per_m2": 1.5, "rough_electron_barrier_at_the_opposite_face_eV": -0.09, "k_mesh": [6, 6, 1], "largest_force_eV_per_angstrom": 0.146, "relaxation_settled": true, "thickest_mixed_layer_angstrom": 0.3, "contact_atoms": 34, "contact_atoms_over_3.6_angstrom_from_the_semiconductors": 24, "structure_from_the_learned_potential": {"lattice_angstrom": [[4.718, 2.724, 0.0], [-4.718, 2.724, 0.0], [0.002, 1.826, 38.781]], "species": ["V", "V", "V", "P", "P", "P", "V", "V", "V", "N", "N", "N", "V", "Ga", "Ga", "N", "N", "N", "Ga", "Al", "Al", "Al", "N", "N", "N", "Ga", "Ga", "Ga", "N", "N", "N", "Al", "Al", "Al", "N", "N", "N", "Ga", "Ga", "Ga", "N", "N", "N", "Al", "Al", "Al", "N", "N", "N", "Ga", "Ga", "Ga", "N", "N", "N", "Al", "Al", "Al", "N", "N", "N", "V", "V", "V", "P", "P", "P", "V", "V", "V", "P", "P", "P", "V", "V", "V", "P", "P", "P", "V", "V", "V", "P", "P", "P"], "cartesian_positions_angstrom": [[0.009, 1.817, -14.1], [-1.588, 4.541, -14.1], [1.57, 4.521, -14.1], [-0.003, 5.441, -12.608], [-1.574, 2.717, -12.606], [1.571, 2.719, -12.542], [-1.388, 4.424, -10.984], [-0.183, 1.702, -10.984], [-3.152, 2.026, -10.987], [-3.145, 3.621, -9.92], [3.153, 3.631, -9.92], [-0.006, 3.631, -9.917], [1.574, 2.72, -9.542], [-1.458, 0.971, -7.917], [-0.11, 3.694, -7.917], [1.574, 2.722, -7.418], [4.719, 2.721, -7.237], [-1.571, 2.722, -7.237], [-3.144, 3.501, -7.916], [-1.571, 2.722, -5.331], [0.001, -0.001, -5.332], [1.574, 2.723, -5.415], [-3.145, 3.643, -4.841], [-1.583, 0.9, -4.842], [0.011, 3.624, -4.841], [-3.145, 3.632, -2.846], [-1.573, 0.908, -2.846], [0.0, 3.632, -2.846], [-1.573, 2.724, -2.178], [0.0, 0.0, -2.178], [1.573, 2.724, -2.178], [-1.573, 2.724, -0.286], [0.0, 0.0, -0.286], [1.573, 2.724, -0.286], [-3.145, 3.632, 0.286], [-1.573, 0.908, 0.286], [0.0, 3.632, 0.286], [-3.145, 3.632, 2.252], [-1.573, 0.908, 2.252], [0.0, 3.632, 2.252], [-1.573, 2.724, 2.919], [0.0, 0.0, 2.919], [1.573, 2.724, 2.919], [-1.571, 2.725, 4.806], [0.001, 0.001, 4.806], [1.574, 2.725, 4.806], [-3.145, 3.632, 5.394], [-1.572, 0.908, 5.394], [0.0, 3.632, 5.394], [-1.572, 0.91, 7.345], [1.573, 0.91, 7.345], [0.0, 3.634, 7.345], [-1.573, 2.726, 8.028], [1.573, 2.726, 8.028], [0.0, 0.002, 8.028], [-1.571, 2.726, 9.904], [0.002, 0.002, 9.904], [1.575, 2.726, 9.904], [0.002, 3.634, 10.463], [-3.144, 3.634, 10.463], [-1.571, 0.91, 10.463], [0.002, 3.634, 12.403], [1.574, 0.91, 12.403], [3.146, 3.634, 12.403], [-3.145, 1.819, 13.871], [-1.573, 4.542, 13.871], [-0.0, 1.819, 13.871], [1.572, 0.912, 15.446], [-1.573, 0.912, 15.446], [-0.0, 3.636, 15.446], [-0.0, 0.004, 16.97], [1.573, 2.728, 16.97], [-1.573, 2.728, 16.97], [1.572, 0.912, 18.511], [-1.573, 0.912, 18.511], [-0.0, 3.636, 18.511], [-3.146, 1.82, 20.048], [3.145, 1.82, 20.048], [-0.0, 1.82, 20.048], [1.572, 0.912, 21.594], [-1.574, 0.912, 21.594], [-0.001, 3.636, 21.594], [-0.002, 0.005, 23.128], [1.572, 2.727, 23.128], [-1.572, 2.729, 23.128]]}, "structure_relaxed_in_r2scan": {"lattice_angstrom": [[4.718, 2.724, 0.0], [-4.718, 2.724, 0.0], [0.001, 1.819, 38.78]], "species": ["V", "V", "V", "P", "P", "P", "V", "V", "V", "N", "N", "N", "V", "Ga", "Ga", "N", "N", "N", "Ga", "Al", "Al", "Al", "N", "N", "N", "Ga", "Ga", "Ga", "N", "N", "N", "Al", "Al", "Al", "N", "N", "N", "Ga", "Ga", "Ga", "N", "N", "N", "Al", "Al", "Al", "N", "N", "N", "Ga", "Ga", "Ga", "N", "N", "N", "Al", "Al", "Al", "N", "N", "N", "V", "V", "V", "P", "P", "P", "V", "V", "V", "P", "P", "P", "V", "V", "V", "P", "P", "P", "V", "V", "V", "P", "P", "P"], "cartesian_positions_angstrom": [[0.024, 1.826, -14.08], [-1.598, 4.55, -14.08], [1.572, 4.511, -14.078], [-0.003, 5.446, -12.578], [-1.571, 2.722, -12.578], [1.572, 2.723, -12.512], [-1.392, 4.431, -10.958], [-0.182, 1.707, -10.958], [-3.146, 2.026, -10.965], [-3.146, 3.584, -9.9], [3.186, 3.654, -9.897], [-0.042, 3.654, -9.897], [1.572, 2.723, -9.627], [-1.464, 0.969, -7.943], [-0.109, 3.693, -7.943], [1.572, 2.723, -7.391], [4.718, 2.722, -7.228], [-1.574, 2.723, -7.228], [-3.146, 3.507, -7.944], [-1.573, 2.723, -5.347], [0.0, -0.001, -5.347], [1.572, 2.723, -5.436], [-3.145, 3.644, -4.819], [-1.584, 0.9, -4.819], [0.011, 3.625, -4.819], [-3.145, 3.632, -2.846], [-1.573, 0.908, -2.846], [0.0, 3.632, -2.846], [-1.573, 2.724, -2.178], [0.0, 0.0, -2.178], [1.573, 2.724, -2.178], [-1.573, 2.724, -0.286], [0.0, 0.0, -0.286], [1.573, 2.724, -0.286], [-3.145, 3.632, 0.286], [-1.573, 0.908, 0.286], [0.0, 3.632, 0.286], [-3.145, 3.632, 2.252], [-1.573, 0.908, 2.252], [0.0, 3.632, 2.252], [-1.573, 2.724, 2.919], [0.0, 0.0, 2.919], [1.573, 2.724, 2.919], [-1.573, 2.725, 4.818], [0.0, 0.001, 4.818], [1.573, 2.725, 4.818], [-3.145, 3.633, 5.383], [-1.573, 0.909, 5.383], [0.0, 3.633, 5.383], [-1.573, 0.91, 7.351], [1.573, 0.91, 7.351], [0.0, 3.634, 7.351], [-1.573, 2.726, 8.004], [1.573, 2.726, 8.004], [0.0, 0.002, 8.004], [-1.572, 2.727, 9.906], [0.0, 0.003, 9.906], [1.573, 2.726, 9.906], [0.0, 3.635, 10.438], [-3.145, 3.634, 10.438], [-1.573, 0.911, 10.438], [-0.001, 3.635, 12.392], [1.573, 0.91, 12.391], [3.146, 3.635, 12.392], [-3.145, 1.817, 13.838], [-1.573, 4.542, 13.839], [0.0, 1.818, 13.839], [1.573, 0.91, 15.417], [-1.572, 0.908, 15.417], [-0.0, 3.632, 15.417], [0.0, 0.002, 16.95], [1.573, 2.726, 16.95], [-1.573, 2.726, 16.95], [1.573, 0.912, 18.496], [-1.573, 0.913, 18.496], [0.0, 3.637, 18.496], [-3.145, 1.819, 20.044], [3.145, 1.819, 20.045], [0.0, 1.819, 20.045], [1.573, 0.906, 21.597], [-1.575, 0.913, 21.598], [0.003, 3.637, 21.598], [-0.003, 0.004, 23.14], [1.573, 2.722, 23.14], [-1.569, 2.728, 23.14]]}}], "notes_on_the_results": {"notes": ["in cell 1 the two interfaces together hold much more N than the semiconductor's formula gives, as the search could add and remove atoms; a real contact with less N to draw on could have another barrier", "the search could add or remove atoms at the chemical potentials given, as if from a reservoir, and the interface energy includes what that gained; had the two crystals been their only source, with pure elements left over or the alloy's proportions shifted, the same cells would give 3.21 J/m², or less if those elements reacted in turn"]}, "run_times": ["structure search with the learned potential PET-MAD, 2 runs (85 to 192 atoms): 457 to 1,022 s each on 16 vCPUs (AMD EPYC).", "r²SCAN relaxation in our DFT code (85 atoms): 171 s on 16 vCPUs (AMD EPYC).", "r²SCAN single point in our DFT code (85 atoms): 311 s on 16 vCPUs (AMD EPYC)."]}